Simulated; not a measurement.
{"formula": "C14H15ClO2S", "space_group": "P-1", "property": "band gap under pressure", "method": {"name": "r²SCAN+rVV10, from cells of slightly less and more volume with the shape and atoms relaxed, at 0 K", "program": "dft", "known_error": "In our tests of r²SCAN on nine mostly stiff crystals without moments, the gap's dE/d ln V was on average 1.0 eV from the measured one and its dE/dP 7 meV per GPa, though a soft crystal's error per GPa can be many times that."}, "notes": ["Its molecules, chains or layers are only weakly bound to one another, so the modulus, and any slope per GPa, is rough.", "The remaining notes are on the crystal's structure and ground state.", "In a crystal of molecules, the gap in r²SCAN+rVV10 was typically 35 to 45% narrower than by G₀W₀ in our tests."], "caution": "Some of these results are doubtful; see the notes after them.", "structure": {"cell": {"a": 6.262, "b": 8.873, "c": 11.757, "alpha": 74.26, "beta": 77.9, "gamma": 88.01}, "sites": [["C", "2i", 0.0077, 0.2597, 0.3849], ["C", "2i", 0.0261, 0.921, 0.8516], ["C", "2i", 0.0511, 0.4349, 0.3248], ["C", "2i", 0.0587, 0.9399, 0.1301], ["C", "2i", 0.0577, 0.2032, 0.8253], ["C", "2i", 0.09, 0.6856, 0.134], ["C", "2i", 0.123, 0.2301, 0.4911], ["C", "2i", 0.2384, 0.9269, 0.785], ["C", "2i", 0.2721, 0.2085, 0.7603], ["C", "2i", 0.2776, 0.7661, 0.068], ["C", "2i", 0.2794, 0.4708, 0.343], ["C", "2i", 0.3381, 0.3236, 0.4354], ["C", "2i", 0.3563, 0.0687, 0.7414], ["C", "2i", 0.481, 0.7178, -0.0002], ["H", "2i", 0.0264, 0.276, 0.5628], ["H", "2i", 0.0651, 0.1889, 0.1111], ["H", "2i", 0.0759, 0.4954, 0.6356], ["H", "2i", 0.0863, 0.192, 0.323], ["H", "2i", 0.1659, 0.7718, 0.5892], ["H", "2i", 0.1467, 0.1058, 0.5308], ["H", "2i", 0.2745, 0.576, 0.3747], ["H", "2i", 0.3114, 0.8201, 0.7693], ["H", "2i", 0.3688, 0.3161, 0.7268], ["H", "2i", 0.4011, 0.4936, 0.2581], ["H", "2i", 0.4146, 0.3527, 0.5024], ["H", "2i", 0.4011, 0.3283, 0.9432], ["H", "2i", 0.4428, 0.6265, 0.9605], ["H", "2i", 0.4545, 0.2543, 0.3888], ["H", "2i", 0.4442, 0.1816, 0.0723], ["O", "2i", 0.1833, 0.5441, 0.8454], ["O", "2i", 0.2623, 0.9206, 0.0664], ["S", "2i", 0.0469, 0.4828, 0.1643], ["Cl", "2i", 0.3773, 0.9301, 0.3408]], "relaxed_in": "r²SCAN+rVV10", "starting_structure": "a measured one from the Crystallography Open Database"}, "values": {"gap_slope_with_pressure_meV_per_GPa": -90.9, "gap_slope_with_log_volume_eV": 1.16, "least_direct_gap_slope_with_log_volume_eV": 0.98, "hydrostatic_bulk_modulus_GPa": 12.8}, "ground_state": {"method": "r²SCAN+rVV10", "program": "dft", "energy_above_hull_meV_per_atom": 193, "band_gap_eV": 3.55, "magnetic_order": "none"}, "notes_on_the_results": {"notes": ["With 2% less and more volume (steps of 0.02 in ln V), and the shape and atoms relaxed, the pressure changes by +0.28 and −0.23 GPa, which is a bulk modulus of 12.8 GPa. Each 1% of volume changes a by 0.32%, b by 0.22% and c by 0.53%, and the angles too.", "The r²SCAN+rVV10 gap changes by −24 meV when squeezed and by +22 meV when stretched, so dE/d ln V is 1.16 eV and dE/dP is −90.9 meV per GPa.", "The least direct gap changes by −20 meV when squeezed and by +19 meV when stretched, so its dE/d ln V is 0.98 eV and its dE/dP is −76.7 meV per GPa.", "A slope of under 1 eV in the volume is within the method's error, so even its sign is unsure."]}, "run_times": {"this_property": ["r²SCAN+rVV10 relaxation in a fixed cell, 11 runs (66 atoms, 72 k-points): from 25 s (1 step) to 3.8 min (11 steps) on 16 vCPUs, summing to 24 min.", "r²SCAN+rVV10 single point with band energies, 3 runs (66 atoms, bands at 38 k-points): from 18 s to 28 s (both of those: 16 k-points) on 16 vCPUs (Intel Xeon), summing to 71 s.", "Together these used 6.6 vCPU-hours."]}}